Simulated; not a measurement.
{"formula": "Ca2AuP", "space_group": "Fm-3m", "property": "effective masses", "method": {"name": "r²SCAN without spin–orbit coupling or phonons, as the bare bands' conductivity masses, averaged over each edge's carriers at 300 K", "program": "The DFT code and BoltzTraP2 26.3.1", "known_error": "In our tests on two lead chalcogenides, of whose gaps spin–orbit coupling takes much, masses without it were about four times the measured ones or more."}, "notes": ["The distance to the next band is the least at one k-point, among the states within 0.1 eV of the edge.", "Coordinates of k are in the reciprocal axes of the conventional cell.", "The remaining notes are on the crystal's structure and ground state.", "With spin–orbit coupling a gap in r²SCAN is usually too narrow, so it needn't be nearer the real one than the gap without."], "caution": "Some of these results are doubtful; see the notes after them.", "values": {"electron_mass_mₑ": 0.18, "electron_density_of_states_mass_mₑ": 1.6, "effective_density_of_conduction_states_at_300_K_per_cm3": 4.9e+19, "conduction_bottom_at": "near k = (0.41, 0.02, 0.01)", "distance_to_the_next_conduction_band_eV": 1.05, "hole_mass_mₑ": 0.13, "hole_density_of_states_mass_mₑ": 0.51, "effective_density_of_valence_states_at_300_K_per_cm3": 9.1e+18, "valence_top_at": "L", "distance_to_the_next_valence_band_eV": 1.36}, "structure": {"cell": {"a": 7.125}, "sites": [["Ca", "8c", 0.25, 0.25, 0.25], ["Au", "4a", 0, 0, 0], ["P", "4b", 0.5, 0.5, 0.5]], "relaxed_in": "r²SCAN", "starting_structure": "a calculated one from the Alexandria database"}, "ground_state": {"method": "r²SCAN", "program": "dft", "energy_above_hull_meV_per_atom": 89, "magnetic_order": "none"}, "notes_on_the_results": {"notes": ["Spin–orbit coupling, which is left out, takes much of HSE06's gap, so the real masses may be far from these, and even several times lighter.", "HSE06 puts the conduction bottom at L, so the electrons' masses may differ from these.", "The remaining notes are on the crystal's structure and ground state.", "Another structure of this formula, one from Alexandria in space group P2_1/m, lies 68 meV per atom below the crystal.", "At its size, the gap in r²SCAN is typically 20 to 40% too narrow, by our tests, and can be under half the real one."]}, "run_times": {"this_property": ["r²SCAN single point with band energies, 7 runs (4 atoms, 5×5×5 k-mesh): from 2 s (bands at 1 k-point) to 5 s (bands at 320 k-points) on 4 vCPUs (AMD EPYC), summing to 27 s.", "BoltzTraP2, band interpolation and Boltzmann transport (4 atoms, 4 bands, 608 irreducible k-points): 21 s on 4 vCPUs (Intel Xeon).", "Together these used 3.2 vCPU-minutes."]}}